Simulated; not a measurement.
{"formula": "RbPb2F7", "space_group": "Cmmm", "property": "optical response and colour of a metal", "method": {"name": "r²SCAN", "program": "dft", "known_error": "In our tests on 21 metals, its reflectance near 633 nm missed the measured one by 4 percentage points in the median, but by 19 to 28 in copper, TiN and AuAl₂, and in an earlier test by 38 in VN."}, "notes": ["The spectrum is that of independent particles, without local fields or spin–orbit coupling. The free electrons' damping isn't calculated, but taken as 0.1 eV. The transitions between bands are smeared by 0.1 eV, and their lifetimes, which would smooth peaks and dips, are left out.", "A reflectance is a flat surface's at normal incidence, and the colour is that of its mirror reflection in daylight. They and ε are means over polarisations. The film is free-standing and has that mean ε, and the sunlight is AM1.5G. The sphere is far smaller than the wavelength, and a value for a range is a mean over photon energy. The dip is the lowest clear local minimum from 390 to 750 nm, and its place is only rough.", "The lowest plasmon is taken as the first energy at which ε₁ rises through zero with an ε₂ under 2, or under 5 if that zero is sharp. The strongest peak of energy loss can lie far higher."], "caution": "The crystal's structure or ground state is in some doubt; see the notes after the results.", "values": {"unscreened_plasma_energy_of_free_electrons_eV": 2.44, "least_unscreened_plasma_energy_over_polarisations_eV": 1.56, "polarisation_of_plasmon_and_onset": "along c", "lowest_plasmon_eV": 2.06, "interband_onset_eV": 4.72, "width_of_clear_window_above_plasmon_eV": 2.67, "reflectance_percent": {"450 nm": 3, "550 nm": 2, "633 nm": 24, "650 nm": 27}, "permittivity_at_633_nm": {"ε1": 0.62, "ε2": 0.22}, "dip_in_reflectance": {"wavelength_nm": 520, "reflectance_percent": 2}, "interband_ε2": {"0.5 eV": 3.0, "0.75 eV": 5.4, "1 eV": 1.7, "1.25 eV": 0.85, "1.5 eV": 0.53, "2 eV": 0.12, "3 eV": 0.14, "5 eV": 1.7}, "colour_CIELAB": {"L*": 29, "a*": 40, "b*": 15, "C*": 43}, "sunlight_absorbed_by_an_opaque_piece_percent": 67, "daylight_through_a_10_nm_film_percent": 99, "width_of_hyperbolic_range_eV": 0.58, "absorption_of_a_small_sphere_in_water_um2_per_um3": {"400 to 700 nm": 1.6, "700 to 1350 nm": 32}, "mean_interband_ε2_from_800_to_2500_nm": 2.3}, "structure": {"cell": {"a": 7.209, "b": 11.476, "c": 4.443}, "sites": [["Rb", "2a", 0, 0, 0], ["Pb", "4j", 0, 0.3056, 0.5], ["F", "2c", 0.5, 0, 0.5], ["F", "4i", 0, 0.2909, 0], ["F", "8q", 0.1874, 0.1438, 0.5]], "relaxed_in": "r²SCAN", "starting_structure": "a calculated one from the Alexandria database"}, "ground_state": {"method": "r²SCAN", "program": "dft", "energy_above_hull_meV_per_atom": 92, "magnetic_order": "none"}, "notes_on_the_results": {"notes": ["The free electrons' plasma energy is 2.44 eV (1.6 along a, 2.1 along b and 3.3 along c). The plasmon is given for light polarised along c, where the crystal conducts best. With the transitions between bands, the lowest plasmon lies at 2.06 eV, where that polarisation's ε₁ rises through zero and ε₂, with the free electrons' part, is 0.13. By axis, the lowest plasmons are: 1.34 eV (a zero at 0.59 eV is too damped) along a, 1.81 eV along b and 2.06 eV along c.", "Up to 8 eV, the mean ε₂ of the transitions between bands has 5 peaks, of which the lowest in energy and the most prominent are 5.5 at 0.7 eV, 1.9 at 5.2 eV, 2.1 at 6.0 eV and 1.1 at 6.8 eV. For light polarised along c, the ε₂ of the transitions between bands first reaches 1 at 4.72 eV. It stays under 1 from the plasmon up to 4.72 eV, which is a clear window of 2.67 eV.", "At 633 nm, by axis, ε is 1.7 + 0.04i along a, 0.45 + 0.46i along b and −0.28 + 0.15i along c. Depending on the polarisation, it reflects 2% along a, 5% along b and 66% along c, a contrast of 64 points.", "Between 0.5 and 5 eV, a small sphere of it in water absorbs with its most prominent peak at 1.35 eV, where its cross-section for each volume is 117 μm² per μm³ and ε is −3.5 + 0.46i for the polarisation that absorbs most. The sphere's plasmon needs ε₁ near −3.5 and a small ε₂.", "From 1.42 eV to 2.00 eV the crystal is hyperbolic: ε₁ is negative for one polarisation and positive for another, and in both larger in size than ε₂. The loss matters least at 1.61 eV, where ε is 0.97 + 0.15i along a, −0.48 + 1.3i along b and −1.7 + 0.27i along c. Its lower end is set by the positive ε₁, and just beyond it ε is 0.29 + 0.35i along a. Its upper end is set by the negative ε₁, and just beyond it ε is −0.13 + 0.14i along c.", "The remaining notes are on the crystal's structure and ground state.", "In our runs, under 1% of the halogen-rich crystals that began from a measured structure were metals without moments. So the real crystal may distort, split its valences or take moments, and have a gap, though HSE06 seldom opened one in such a metal's own structure."]}, "run_times": {"this_property": ["r²SCAN single point with independent-particle optics (10 atoms, 336 k-points, 168-point k-mesh for the optics, 98 bands, k·p interpolation between the k-points): 58 s on 4 vCPUs (Intel Xeon)."]}}